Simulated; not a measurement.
{"formula": "Sr2Ti2Sb2OF2", "space_group": "I4/mmm", "property": "electron–phonon coupling and superconductivity", "method": {"name": "An attempt at harmonic phonons and their coupling to the electrons by linear response in r²SCAN, without spin–orbit coupling", "program": "dft", "known_error": "In our tests, several metals that have been made had an imaginary phonon in PBEsol, and of the 48 that didn't, three had one in r²SCAN."}, "notes": ["The run wasn't on the structure given, but on the one to which it relaxes again in r²SCAN without moments.", "The remaining notes are on the crystal's structure and ground state.", "Without a U, r²SCAN can turn an insulating oxide or halide with moments into a metal.", "r²SCAN can give a metal moments that are too large, or that the real one lacks, and can choose the wrong order."], "caution": "The crystal's structure or ground state is in some doubt; see the notes after the results.", "values": {"electron_phonon_coupling_lambda": null, "superconducting_temperature_K": null}, "structure": {"cell": {"a": 4.118, "c": 20.983}, "sites": [["Sr", "4e", 0, 0, 0.1838], ["Ti", "4c", 0, 0.5, 0], ["Sb", "4e", 0, 0, 0.4041], ["O", "2a", 0, 0, 0], ["F", "4d", 0, 0.5, 0.25]], "relaxed_in": "r²SCAN", "starting_structure": "a calculated one from the Materials Project"}, "ground_state": {"method": "r²SCAN", "program": "dft", "energy_above_hull_meV_per_atom": 0, "magnetic_order": "antiferromagnetic"}, "notes_on_the_results": {"notes": ["No value is given. The ground state has moments, which a run in PBEsol didn't keep, and this calculation is of the crystal without them.", "In r²SCAN it has an imaginary harmonic phonon, of 7.1i meV at q = (0.33, 0.33, 0) in the reciprocal axes of the cell that is given. The crystal may distort, or be held by its atoms' own motion, or the functional may be wrong. In that phonon, Ti has 97% of the atoms' mean square displacement. That displacement is 100% in the plane of a and b. Of the mean square motion between Ti and its nearest neighbours (O), nearly all is across the bonds. The run stops at the first phonon past about 2.5i meV, so any that it hadn't reached may be more strongly imaginary.", "The remaining notes are on the crystal's structure and ground state.", "In its magnetic order, a distortion strains the crystal by up to 0.6% and shifts atoms by up to 0.05 Å, which is averaged out in the structure that is given."]}, "run_times": {"this_property": ["r²SCAN single point, 2 runs (9 atoms): 9 s (64 k-points) and 17 s (576 k-points) on 4 vCPUs (AMD EPYC).", "r²SCAN relaxation (9 atoms, 243 k-points, 6 steps): 18 s on 4 vCPUs (AMD EPYC).", "r²SCAN DFPT electron–phonon coupling with its ground state, Boltzmann resistivity and Eliashberg equations, stopped early after an imaginary phonon (9 atoms, 243 k-points, 9-point q-mesh): 39 min on 60 vCPUs (Intel Xeon).", "Together these used 39 vCPU-hours."]}}